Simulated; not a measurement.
{"property": "capture of carriers at a defect's level", "host": "α-quartz SiO₂", "formula": "SiO2", "space_group": "P3_221", "defect": "Te on a site of O", "symbol": "Te_O", "level": "(+3/+2)", "series": ["Capture at the levels of Te_O in α-quartz SiO₂", "Capture at the (+3/+2) level of Te_O in α-quartz SiO₂, alone and with a neighbouring defect", "Capture at the (+3/+2) level of defects on a site of O in α-quartz SiO₂", "Capture at the (+3/+2) level of Te on an anion's site, in several hosts"], "method": "Every value is calculated by DFT, and not measured, in our plane-wave PAW DFT code. Each is under its method's name: the screened hybrid HSE06; DD-r²SCAN, which is r²SCAN with a share of 1/ε∞ = 0.417 of unscreened exact exchange; the middle-range hybrid HISS; or plain r²SCAN, whose gap is too narrow. The cell has 144 sites, on r²SCAN's lattice, with one mean-value k-point and smooth cutoffs centred on 510 eV (HSE06 and HISS) and 540 eV (DD-r²SCAN and r²SCAN). Each charge's start came from a search of many sites, shapes and spins in r²SCAN and HSE06. HSE06 relaxed those starts. To find two states that a downhill path joins, one charge's structure is then given the other charge and relaxed. Each method relaxed both states at those spins, and followed each along the line through the minima, with closed shells kept unpolarised. Lower electronic states were searched for at both minima's structures, and not at the other points. The points take a looser SCF tolerance than the default, which moved a test's energy by under 0.2 meV. Where the carrier leaves its orbital on the defect, the difference of the two curves is extended as a straight line. Levels have Kumagai and Oba's correction (Phys. Rev. B 89, 195205), and count from that method's own band edges. The ions beyond the cell are added, as a second vibration that a point charge displaces, to the relaxation energies, Huang–Rhys factors, light, barriers and cross-sections. Cross-sections follow Alkauskas, Yan and Van de Walle (Phys. Rev. B 90, 075202), on each method's anharmonic curves. All take HSE06's electron–phonon coupling with the bands within 26 meV of the edge, uncorrected for the cell's charge, and a point charge's Sommerfeld factor at HSE06's harmonic mean mass. That analysis is by our own code. There is no spin–orbit coupling, dispersion term, vibrational entropy or narrowing of the gap by vibrations.", "lab_check": {"result": "This kind missed most of the marks that were set before it was compared with measurements. Only its levels passed. The figures are HSE06's, mostly for Si, Ge and GaN, and no gate oxide or silicon nitride was checked.", "levels": "Passed in HSE06 and DD-r²SCAN, and missed in the other two. 55 of 57 were found, and missed by 0.13 eV on average (10% of the gap), and by up to 0.67. DD-r²SCAN's missed by 0.13, HISS's by 0.18 and r²SCAN's by 0.28. Differences within a host missed by 0.14 eV, which is 90% of their mean size, though those over 0.2 eV had the right sign in 93% of pairs. The only three in oxides (Ga₂O₃ and ZnO) were all about 0.4 eV too shallow (34 to 71% of their depth). HSE06's gaps of GaN and AlN are 8% too narrow, and the other hybrids' 5 to 16% too wide. Oxides' gaps may be further off.", "relaxation_energies": "Missed. 20 were too large by 0.17 eV on average (53% of the measured mean), as an offset and not a factor, and the other hybrids' were larger still. In GaN about 0.07 eV of that comes from how the measured ones are defined. Changes within a host were good to 28%, and those over 0.1 eV had the right sign in 96% of pairs. Ten phonon energies were 37% too low, largely as they leave out the ions beyond the cell.", "light": "Missed. All 16 energies were too low, by 0.45 eV on average (17%; DD-r²SCAN's missed by 12% and HISS's by 11%) and by up to 1.3 in ZnO, though changes over 0.2 eV within a host all had the right sign. Ten widths in GaN were within 11% on average, but their order was unreliable.", "cross_sections": "Missed badly. 30 of 44 got a value. The 16 that release under three times their relaxation energy were off by a median factor of 10, and by up to 10⁵. The other 14 were off by a median factor of about 6,000, and by up to 10¹⁰ or more, nearly all too low, as were all 7 at attractive centres.", "barriers": "Missed. The cross-sections' own had a value for only 11, which missed by 0.02 eV on average, or as much as their size. Of the 16 classical barriers on the curves, 8 were under 0.1 eV, and the rest were 0.12 to 2.3 eV. So a high barrier or a small cross-section here doesn't show that the real capture is slow."}, "known_error": "A random sample, of 69 levels of 25 defects, was repeated in HSE06 in a cell about twice as large, at one k-point. In gaps over 2 eV the levels moved by 0.3% of the gap on average, the relaxation energies by 1.5% of their mean and the barriers by 5% of theirs. In narrower gaps those were 1.3%, 7% and 27%, the last mostly in a few cases. Cross-sections typically moved under twofold, but at worst by over 10⁵ (in Ge). By the later, fuller set of those repeats, about one in nine distances between the minima, and one in seven Huang–Rhys factors, moved by 10% or more. Searching 26 crossings in all coordinates changed their barriers by about 20% of their mean, and lowered 5 by over 0.1 eV. In a small cell, VASP's HSE06 repeated 172 sums of the two relaxation energies to 0.3% of their mean in the wider gaps, and to 0.5% in the narrower. In one more it ended in another electronic state, and was 55% higher. A barrier that rests on an extended curve is rough. Searching 47 defects again, with three times the random moves, found a state that was over 0.1 eV lower at 5 of their 154 stable charges (3%), all in oxides.", "definitions": "Q is the mass-weighted distance along the straight line from the higher charge's minimum (x = 0) to the lower's (x = 1). A charge's relaxation energy is its energy at the other's structure above its own minimum. Its phonon energy is from the cell's curvature along Q about that minimum, and its Huang–Rhys factor counts the phonons in its relaxation. A barrier on the curves is the least classical energy at which the two states meet, with the carrier at its band's edge. Tunnelling or a crossing off the line can make a real activation energy far lower, and a repulsive centre's field adds to it. Marcus's is (released − λ)²/4λ, for the mean relaxation energy λ, where the two are within twofold. A capture is inverted if it releases more than the final charge's relaxation energy. Light's energies are vertical ones, between the level and that band's edge. They're given where they lie in the gap and both charges keep the carrier on the defect, and don't show that it glows. A width is at half height, for a Gaussian. It takes one vibration along the line for all those in the cell, and so is narrower than they would give wherever soft and stiff ones both take part. A cross-section is for direct capture by many phonons alone, into one final structure, and is the coefficient over √(3kT/m), with the density-of-states mass. It leaves out capture through excited or hydrogen-like states, other vibrations, Auger capture and light, so a real one can be far larger. The carrier is taken to be in its band, though many oxides trap holes by themselves. A host's atom between the sites, with an empty site beside it, has sometimes just swung aside by about 1 Å, with its bonds whole. A small v is a vacancy.", "notes_with_values_in_HSE06_unless_they_name_another_method": ["Some of these results are doubtful; see the notes after them."], "band_gap_eV": {"HSE06": 7.82, "DD-r²SCAN": 10.58, "HISS": 8.97, "r²SCAN": 6.61}, "level_above_valence_band_eV": {"HSE06": 0.63, "DD-r²SCAN": 1.98, "HISS": 1.21, "r²SCAN": -0.27}, "distance_between_the_minima_u½Å": {"HSE06": 7.97, "DD-r²SCAN": 8.57, "HISS": 8.28, "r²SCAN": 7.89}, "longest_move_of_an_atom_Å": {"HSE06": 0.57, "DD-r²SCAN": 0.6, "HISS": 0.59, "r²SCAN": 0.57}, "part_of_each_relaxation_energy_from_ions_beyond_the_cell_eV": 0.33, "states": [{"charge": 3, "net_spin_μB": 1, "structure_in_HSE06": "One Si lies between the sites, with 4 O at 1.58 to 1.75 Å. One Te lies between the sites, with 1 O at 2.07 Å and 1 Si at 2.63 Å. A 2-fold site of O is empty, 3.16 Å from the Si and 1.30 Å from the Te. A 4-fold site of Si is empty, 1.55 Å from the Si and 2.04 Å from the Te. The two empty sites are 1.62 Å apart. Those two atoms are 3.39 Å apart.", "relaxation_is_a_rough_one_from_an_extended_curve_in": "r²SCAN", "relaxation_energy_eV": {"HSE06": 1.79, "DD-r²SCAN": 2.11, "HISS": 2.05, "r²SCAN": 1.51}, "phonon_energy_meV": {"HSE06": 23, "DD-r²SCAN": 25, "HISS": 25, "r²SCAN": 21}, "Huang_Rhys_factor": {"HSE06": 66.0, "DD-r²SCAN": 73.0, "HISS": 72.0, "r²SCAN": 58.0}}, {"charge": 2, "net_spin_μB": 2, "structure_in_HSE06": "One Si lies between the sites, with 4 O at 1.58 to 1.76 Å. One Te lies 0.81 Å from a 2-fold site of O, with 1 Si at 2.48 Å and 7 O at 2.88 to 3.15 Å. A 4-fold site of Si is empty, 1.53 Å from the Si and 1.83 Å from the Te. Those two atoms are 3.28 Å apart.", "relaxation_energy_eV": {"HSE06": 2.34, "DD-r²SCAN": 2.62, "HISS": 2.53, "r²SCAN": 2.24}, "phonon_energy_meV": {"HSE06": 14, "DD-r²SCAN": 14, "HISS": 14, "r²SCAN": 14}, "Huang_Rhys_factor": {"HSE06": 150.0, "DD-r²SCAN": 170.0, "HISS": 160.0, "r²SCAN": 140.0}}], "electron_capture": {"reaction": "Te_O(+3) + e⁻ → Te_O(+2)", "centre": "attractive", "energy_released_eV": {"HSE06": 7.2, "DD-r²SCAN": 8.6, "HISS": 7.76, "r²SCAN": 6.88}, "barrier_rests_on_an_extended_curve_in": "HSE06, HISS and r²SCAN", "barrier_on_the_curves_eV": {"HSE06": "over 2.5", "DD-r²SCAN": "over 2.5", "HISS": "over 2.5", "r²SCAN": "over 2.5"}, "Marcus's_barrier_eV": {"HSE06": "over 2.5", "DD-r²SCAN": "over 2.5", "HISS": "over 2.5", "r²SCAN": "over 2.5"}, "emitted_light_eV": {"HSE06": 4.86, "DD-r²SCAN": 5.98, "HISS": 5.23, "r²SCAN": 4.64}, "its_width_at_0_K_eV": {"HSE06": 0.66, "DD-r²SCAN": 0.67, "HISS": 0.67, "r²SCAN": 0.65}, "doubts_on_the_cross_section": "In HSE06 the capture releases over three times its relaxation energy, where one vibration gives far too little, and other routes usually take over. An attractive centre often captures much faster through its hydrogen-like states.", "direct_multiphonon_cross_section_at_300_K_cm²": {"HSE06": "under 1e-24", "DD-r²SCAN": "under 1e-24", "HISS": "under 1e-24", "r²SCAN": "under 1e-24"}, "in_HSE06": {"coupling_eV_per_u½Å": 0.0091, "coupling_taken_at": "Te_O(+3)", "Sommerfeld_factor_at_300_K": 76.0}}, "hole_capture": {"reaction": "Te_O(+2) + h⁺ → Te_O(+3)", "centre": "repulsive", "energy_released_eV": {"HSE06": 0.63, "DD-r²SCAN": 1.98, "HISS": 1.21, "r²SCAN": -0.27}, "barrier_rests_on_an_extended_curve_in": "DD-r²SCAN", "barrier_on_the_curves_eV": {"DD-r²SCAN": 0.01}, "Marcus's_barrier_eV": {"HSE06": 0.25, "DD-r²SCAN": 0.02, "HISS": 0.13, "r²SCAN": 0.61}, "absorbed_light_that_frees_the_carrier_eV": {"HSE06": 2.96, "DD-r²SCAN": 4.6, "HISS": 3.75, "r²SCAN": 1.97}, "no_cross_section": "No usable electron–phonon coupling was obtained."}, "agreement_between_methods": {"the_level_lies": {"in the gap's lower half": "HSE06, DD-r²SCAN and HISS", "outside the gap": "r²SCAN"}, "the_lower_barrier_on_the_curves_is": {"the hole's": "HSE06, DD-r²SCAN, HISS and r²SCAN"}, "the_electron's_capture_is": {"inverted": "HSE06, DD-r²SCAN, HISS and r²SCAN"}, "the_hole's_capture_is": {"not inverted": "HSE06, DD-r²SCAN, HISS and r²SCAN"}, "range_of_λ_among_the_hybrids_as_percent_of_its_mean": 14}, "atoms_in_HSE06": {"orbital_that_takes_the_carrier": "By Löwdin's projections at x = 0.4 and one k-point, which can make like atoms differ, it has 71% on Te1 (mostly p) and 15% on O5 (mostly p), and 0% on the half of the atoms that is furthest from the defect.", "bonds_and_near_distances_that_change_most_Å_from_+3_to_+2": ["O5–Te1 2.066 → 2.912", "Si2–Te1 2.633 → 2.479", "O5–Si3 1.755 → 1.626", "Si4–O5 1.729 → 1.620", "Si4–O9 1.577 → 1.606", "Si5–O7 1.658 → 1.630"], "columns": "atom | place at x = 0, in Å from the defect's middle | move to x = 1, in Å | moments at x = 0 and 1, in μB | Bader charges likewise", "nearest_atoms": ["Si1 | -1.43 0.60 -1.24 | 0.02 0.03 0.03 | 0.00 0.02 | 3.33 3.33", "Te1 | 1.43 0.10 0.51 | -0.33 -0.29 0.20 | 0.75 1.53 | 0.83 0.21", "O1 | -1.74 -0.95 -1.21 | 0.01 0.03 -0.01 | 0.00 0.01 | -1.66 -1.67", "O2 | -1.53 1.21 0.23 | -0.11 0.07 -0.01 | 0.00 0.03 | -1.67 -1.68", "O3 | 0.05 0.78 -1.85 | 0.03 0.05 0.07 | 0.03 0.04 | -1.67 -1.67", "O4 | -2.34 1.58 -2.38 | 0.02 0.00 -0.01 | 0.00 0.00 | -1.70 -1.70", "Si2 | 1.23 -2.25 1.67 | -0.12 -0.20 0.05 | 0.01 0.05 | 3.14 3.15", "O5 | 3.38 0.75 0.70 | 0.29 0.40 -0.28 | 0.01 0.04 | -1.52 -1.67", "O6 | 0.01 -2.30 2.66 | -0.05 -0.34 0.12 | 0.00 0.01 | -1.67 -1.67", "O7 | 3.51 -1.22 -0.84 | 0.05 0.10 -0.03 | 0.05 0.04 | -1.65 -1.67", "O8 | 2.38 1.75 2.78 | 0.04 0.01 -0.16 | 0.04 0.04 | -1.66 -1.67", "Si3 | 3.45 2.20 1.68 | 0.07 0.10 -0.13 | 0.01 0.01 | 3.34 3.35", "Si4 | 4.55 -0.21 -0.13 | 0.03 0.16 -0.06 | 0.01 0.01 | 3.34 3.35", "Si5 | 3.46 -2.34 -2.06 | 0.04 0.07 0.05 | 0.01 0.01 | 3.35 3.35", "O9 | 5.38 0.63 -1.18 | 0.19 -0.11 -0.14 | 0.00 0.00 | -1.67 -1.67"]}, "curves_in_HSE06": {"columns": "x | Q in u½Å | the cell's energy in eV above its own minimum, of Te_O(+3) | of Te_O(+2). Brackets mark a point that the curve leaves out, as one charge's electrons are changing their state there or before it, and a dash one that wasn't obtained.", "points": ["-0.62 | -4.95 | 2.621 | (7.222)", "-0.48 | -3.84 | 1.430 | 5.672", "-0.34 | -2.70 | 0.631 | 4.315", "-0.22 | -1.74 | 0.237 | 3.356", "0.00 | 0.00 | 0.000 | 2.004", "0.20 | 1.59 | 0.130 | 1.159", "0.40 | 3.19 | 0.421 | 0.599", "0.60 | 4.78 | 0.770 | 0.250", "0.80 | 6.37 | 1.125 | 0.060", "1.00 | 7.97 | (1.457) | 0.000", "1.30 | 10.38 | (1.838) | 0.133", "1.64 | 13.10 | – | 0.606", "1.97 | 15.72 | – | 1.422", "2.29 | 18.28 | – | 2.633"]}, "host_crystal": {"primitive_cell_Å": ["4.9192 0.0000 0.0000", "-2.4596 4.2602 0.0000", "0.0000 0.0000 5.4160"], "supercell_matrix": [[-2, 1, 0], [-2, -3, 0], [2, 1, 2]], "nearest_image_Å": 13, "means_over_directions_in_r²SCAN": {"optical_permittivity": 2.4, "static_permittivity": 4.5, "mean_longitudinal_optical_phonon_meV": 124}, "masses_of_one_band_and_valley_in_HSE06": {"electron": {"density_of_states": 0.49, "harmonic_mean": 0.49}, "hole": {"density_of_states": 4.2, "harmonic_mean": 3.0}}}, "notes_on_the_results": {"notes_with_values_in_HSE06_unless_they_name_another_method": ["In Te_O(+3), Te has left its site.", "At the other charge's structure Te_O(+2) has a lower electronic state than the one whose values are given: by 0.74 eV in r²SCAN (net spin 0 μB).", "In HSE06, DD-r²SCAN, HISS and r²SCAN the charge correction of Te_O(+3) is large or fits poorly, so the level is less sure.", "In HSE06, DD-r²SCAN and HISS the carrier changes its orbital on the defect between the minima. The curves keep to one orbital, so barriers beyond that change are less sure.", "In DD-r²SCAN an atom moves by over 0.6 Å, so one straight vibration describes the change only roughly.", "In r²SCAN the level lies outside the gap, so one of the two charges would give up its carrier to a band.", "A level that involves a strongly relaxed state can depend on the cell. "]}, "run_times": ["HSE06 relaxation and search for lower electronic states in our DFT code (144 atoms): 20 s on one H100.", "HSE06 relaxation and search for lower electronic states in our DFT code, 2 runs (144 atoms): 21 to 22 s each on one H200.", "HSE06 in our DFT code: both charges' relaxations, the points of both curves, and the searches for lower electronic states (144 atoms): 157 s on one H200.", "HSE06 relaxation of the perfect supercell, and band edges in the primitive cell, in our DFT code (144 atoms): 15 s on one H200.", "HSE06 electron–phonon couplings with the band edges in our DFT code (144 atoms): 129 s on one H200.", "DD-r²SCAN in our DFT code: both charges' relaxations, the points of both curves, and the searches for lower electronic states (144 atoms): 344 s on one H200.", "DD-r²SCAN relaxation of the perfect supercell, and band edges in the primitive cell, in our DFT code (144 atoms): 14 s on one H200.", "HISS in our DFT code: both charges' relaxations, the points of both curves, and the searches for lower electronic states (144 atoms): 203 s on one H200.", "HISS relaxation of the perfect supercell, and band edges in the primitive cell, in our DFT code (144 atoms): 24 s on one H200.", "r²SCAN in our DFT code: both charges' relaxations, the points of both curves, and the searches for lower electronic states (144 atoms): 683 s on 32 vCPUs (AMD EPYC).", "r²SCAN relaxation of the perfect supercell, and band edges in the primitive cell, in our DFT code (144 atoms): 10 s on 32 vCPUs (AMD EPYC)."]}